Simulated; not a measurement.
{"property": "adsorption energy", "adsorbate": "WF6", "adsorbate_name": "tungsten hexafluoride", "adsorbate_formula": "F6W", "surface": "Pt(111), with a quarter layer of O in fcc hollows (2×2)", "series": ["Adsorption of WF6 on metals with adsorbed O, changing the metal, with its usual cover of O"], "definition": "The energy of the slab with one adsorbate, less those of the relaxed clean slab and the free adsorbate, so that a negative one means binding. It has no zero-point, thermal or spin–orbit term.", "method": "Plane-wave PAW DFT, with a dipole correction and Gaussian smearing of 0.2 eV, extrapolated to none. r²SCAN+rVV10 relaxed the slabs at a cutoff of 570 eV with a shifted 2×2 mesh, and their energies are single points with a Γ-centred 3×3 mesh. rev-vdW-DF2 and vdW-DF2 each relaxed the lowest structure and its references again, with no search of its own (so a looser form may be lower in it) and with the slab scaled to its own lattice, at 510 eV (570 for vdW-DF2). The free adsorbate is in a box, at Γ with 0.01 eV of smearing. The DFT code's cutoffs are the middle of a smooth edge, and its single points have its search for lower electronic states. The slab's runs have no spin, and that with the adsorbate was tested for a magnetic state.", "slab": "The slab was cut from the bulk crystal, with 4 atomic layers. The lowest 2 are held at the bulk's places. Its cell has 64 Pt and 4 O, and one adsorbate on one side, which is 0.94 per nm².", "search": "The learned potential PET-MAD with D3 and another learned potential proposed poses from 240 starts and 48 further moves. DFT took a few steps in 10 trials, and went on to relax 4. The search was for the whole molecule, and didn't look for its reactions, whose products may lie much lower. Starts were put in contact, so a barrier may lie between the gas and a structure here.", "known_errors": "This sort of face wasn't checked against measurements. On others r²SCAN+rVV10 mostly bound small adsorbates too strongly, with mean errors of 23% for atoms, radicals and CO on bare metals, 31% for other molecules there and 41% on bare conducting compounds. Against the RPA on its own structures, on Cu, Ru, Mo and TiN, r²SCAN+rVV10 bound molecules more strongly by 0.42 eV on average (44%, in 38 cases), and atoms and radicals by 0.45 eV (12%, in 17). rev-vdW-DF2 did so by 21% and 13%. In 70 random cases, two searches that were at least as thorough as this one differed by over 0.05 eV in five (by up to 1.2 eV, or about 50%), and in a sixth only one of them found a minimum with the molecule whole. So a lower structure is missed in a few per cent or more. In 25 cases, 1.3 to 2 times the area moved the energy by 0.02 eV on average (1%), and 0.19 at most. On ten metallic faces two more held layers moved CO's and O's energies by 0.06 eV on average (2%), and by 0.13 at most.", "adsorption_energy_eV": {"r²SCAN+rVV10": -0.46, "rev-vdW-DF2": -0.29, "vdW-DF2": -0.32}, "agreement": "The 3 functionals agree on the sign. They span 0.17 eV, or 37% of r²SCAN+rVV10's value.", "in_r²SCAN+rVV10": {"geometry": {"about": "A bond here is a distance within 0.4 Å of the sum of two covalent radii, or 0.3 Å with H.", "binding": "No atom of it is within bonding distance of the surface, and it has no ordinary hydrogen bond.", "pair_that_comes_nearest_to_a_bond_ang": {"adsorbate W to surface Pt": 4.31}, "height_of_its_lowest_F_over_the_outermost_O_ang": 1.81, "its_most_changed_bonds_free_and_adsorbed_ang": {"W–F": [[1.838, 1.844], [1.838, 1.844], [1.838, 1.844], [1.838, 1.837]]}, "largest_move_in_the_slab_but_for_H_ang": {"Pt": 0.02}, "shortest_distance_to_its_periodic_images_ang": 8.5}, "parts_of_the_energy_eV": {"straining_the_slab": 0.0, "straining_the_adsorbate": 0.0, "joining_the_two_in_those_shapes": -0.46}, "rVV10's_term_within_the_whole_eV": -0.34, "bader_charges_e": {"net_on_the_adsorbate's_atoms": -0.06}, "dipole_of_the_free_adsorbate_debye": 0.0, "work_function_clean_and_covered_eV": [5.89, 5.82], "d_band_centre_of_the_clean_site_from_the_fermi_level_eV": {"Pt": -2.83}, "other_relaxed_structures": [{"binding": "Its W is bonded to 1 O of the surface.", "closest_bonds": ["adsorbate W (which had bonds to 6 F) to surface O (which had bonds to 3 Pt), 2.28 Å"], "energy_from_the_same_zero_eV": -0.35}, {"binding": "Its W is bonded to 1 O of the surface; 2 of its F are each bonded to 1 Pt of the surface. Within the slab 2 Pt–O bonds opened.", "closest_bonds": ["adsorbate W (which had bonds to 6 F) to surface O (which had bonds to 3 Pt), 1.79 Å", "adsorbate F (which had bonds to 1 W) to surface Pt, 2.07 Å"], "energy_from_the_same_zero_eV": -0.3}], "structure": {"about": "In Å, from the slab's nearest atom, with z along the outward normal.", "cell_ang": [[11.102, 0.0, 0.0], [-5.551, 9.615, 0.0], [0.0, 0.0, 29.0]], "adsorbate": ["W -0.07 -3.14 2.90", "F 1.22 -3.88 3.97", "F -1.36 -2.40 1.81", "F -0.06 -4.65 1.84", "F 1.24 -2.40 1.83", "F -1.38 -3.88 3.95", "F -0.08 -1.63 3.94"], "nearest_atoms_of_the_slab": ["O 0.00 0.00 0.00", "O -2.77 -4.80 0.00", "Pt 0.00 -1.65 -1.15", "Pt -1.34 -3.97 -1.15", "O 2.77 -4.80 0.00", "Pt 1.34 -3.97 -1.16", "Pt -2.77 -1.60 -1.26", "Pt 2.78 -1.60 -1.26", "Pt 0.00 -6.40 -1.26", "Pt -1.44 0.84 -1.14"]}}, "as_the_other_functionals_relaxed_it": {"rev-vdW-DF2": {"lattice_longer_by_percent": 0.7, "distance_from_its_W_to_Pt_ang": 4.5}, "vdW-DF2": {"lattice_longer_by_percent": 4.9, "distance_from_its_W_to_Pt_ang": 4.55}}, "orbital_levels_from_the_vacuum_eV": {"about": "An empty level within 1.2 eV of the vacuum is left out.", "r²SCAN+rVV10": {"free_adsorbate": {"highest_filled": -11.17, "lowest_empty": -5.23}}}, "runs_below": "They are those on the slab with its adsorbate, and any that ran out of memory. The references' had like inputs, and are left out with their warnings. The first steps were stopped after six on purpose, which the DFT code can call a failure.", "run_times": ["relaxations with a learned potential, and not DFT (75 atoms): 16 s on one shared H100.", "search for poses with the learned potential PET-MAD-S 1.6.0 and D3 (75 atoms): 668 s on 16 vCPUs (Intel Xeon).", "r²SCAN+rVV10 first steps from several poses in the DFT code, 3 runs (75 atoms): 436 to 1,480 s each on 8 vCPUs (AMD EPYC, Intel Xeon).", "r²SCAN+rVV10 relaxation, 3 runs (75 atoms): 145 to 274 s each on 8 vCPUs (AMD EPYC, Intel Xeon).", "r²SCAN+rVV10 single point (75 atoms): 2,362 s on 16 vCPUs (AMD EPYC).", "r²SCAN+rVV10 single point, 3 runs (75 atoms): 441 to 752 s each on 8 vCPUs (AMD EPYC, Intel Xeon).", "rev-vdW-DF2 relaxation (75 atoms): 783 s on 8 vCPUs (Intel Xeon).", "rev-vdW-DF2 single point (75 atoms): 291 s on 8 vCPUs (Intel Xeon).", "vdW-DF2 relaxation (75 atoms): 919 s on 8 vCPUs (Intel Xeon).", "vdW-DF2 single point (75 atoms): 103 s on 16 vCPUs (AMD EPYC)."]}